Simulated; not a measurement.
{"formula": "AgInSn", "space_group": "P1", "property": "orbital make-up of the electronic states", "method": {"name": "r²SCAN, with Löwdin's projections of the states", "program": "our DFT code", "known_error": "In our tests on 61 crystals, our DFT code and VASP agreed within 0.05 eV on a centre and 1 point on a share nine times in ten, but another choice of orbitals often changes a share by 10 to 60% of itself, and typically moves a centre by 0.1 eV, or by 0.3 for an early metal's d and 0.7 for a metal's p."}, "notes": ["Our DFT code projects the states on free atoms' orbitals, made orthogonal by Löwdin's method, and our own script averages over energy, so counts and shares are approximate.", "A shell's centre is the mean energy of the middle 80% of its filled states, over all its element's atoms, and its marks are the means around their 10% and 90% points. Its count includes its share of the bonds, so a formally empty shell has one too.", "Energies are from the Fermi level, and states are counted down to −12 eV, or −17 for In 5s, In 5p, Sn 5s and Sn 5p. A shell may have gaps between its marks, so its centre is a mean and needn't be a level. Weight in a distant band can pull a mark far out, and the centre too.", "Densities of states are of both spins, and are converged to about 5%, except beside narrow peaks and in dips. Those at the Fermi level are averaged over about 0.1 eV, so beside a steep edge they take in its tail.", "The rest of the states lies in shells that aren't named, such as most elements' outer s, or in no orbital, as between the atoms. Most metals' empty p shells aren't projected on, so their neighbours' counts and shares take in part of that weight.", "These states are calculated without spin–orbit coupling, which would split In 5p and Sn 5p.", "The remaining notes are on the crystal's structure and ground state.", "r²SCAN puts grey tin, the reference for Sn, about 0.1 eV per atom too far below white tin, the metal (against the real difference in Mehl et al., arXiv:2010.07168). So a metal's formation energy can be about 0.1 eV too high for each Sn atom, as our fit to measured intermetallics also finds, with a wide scatter. That changes its energy above the hull only where elemental Sn is a competing phase."], "structure": {"cell": {"a": 4.403, "b": 5.326, "c": 7.125, "alpha": 78.39, "beta": 72.03, "gamma": 65.83}, "sites": [["Ag", "1a", 0, 0, 0], ["Ag", "1a", 0.3001, 0.7628, 0.6355], ["In", "1a", 0.321, 0.1036, 0.2551], ["In", "1a", 0.5605, 0.1805, 0.6971], ["Sn", "1a", 0.7372, 0.5927, 0.9328], ["Sn", "1a", 0.975, 0.6673, 0.38]], "relaxed_in": "r²SCAN", "starting_structure": "a calculated one from the Alexandria database"}, "values": {"filled_shells": {"Ag 4d": {"electrons_per_atom": 9.7, "centre_eV": -5.47, "lower_mark_eV": -6.3, "upper_mark_eV": -4.4}, "In 5s": {"electrons_per_atom": 1.4, "centre_eV": -5.02, "lower_mark_eV": -8.6, "upper_mark_eV": -1.1}, "In 5p": {"electrons_per_atom": 1.9, "centre_eV": -3.58, "lower_mark_eV": -8.5, "upper_mark_eV": -0.7}, "Sn 5s": {"electrons_per_atom": 1.6, "centre_eV": -6.93, "lower_mark_eV": -9.5, "upper_mark_eV": -2.1}, "Sn 5p": {"electrons_per_atom": 2.5, "centre_eV": -3.1, "lower_mark_eV": -6.9, "upper_mark_eV": -0.6}}, "states_at_the_fermi_level_per_eV_per_atom": 0.33, "mean_states_per_eV_per_atom_in_ranges_from_the_fermi_level": {"−1.5 to 0 eV": 0.38, "−0.3 to 0 eV": 0.32, "0 to 0.3 eV": 0.34, "0 to 1.5 eV": 0.39}, "shares_at_the_fermi_level_percent": {"Sn 5p": 40, "In 5p": 27, "In 5s": 12, "Sn 5s": 8, "Ag 4d": 5, "the rest": 8}, "states_at_the_fermi_level_per_eV_per_atom_of_its_element": {"Ag 4d": 0.053, "In 5s": 0.12, "In 5p": 0.26, "Sn 5s": 0.081, "Sn 5p": 0.39}}, "ground_state": {"method": "r²SCAN", "program": "our DFT code", "energy_above_hull_meV_per_atom": 96, "magnetic_order": "none"}, "notes_on_the_results": {"notes": ["Within 1.5 eV of the Fermi level the density of states, per eV and atom and averaged over about 0.1 eV, is highest (0.44) at the lower end of that range. Within 1.5 eV of the Fermi level it is lowest (0.32) at −0.15 eV.", "The remaining notes are on the crystal's structure and ground state.", "The crystal's structure is within 0.1 Å of space group Cm.", "Another structure of this formula, one from Alexandria in space group Ima2, lies 7 meV per atom below the crystal."]}, "run_times": {"this_property": ["Our DFT code, r²SCAN single point with density of states (6 atoms, 432 k-points, 2,380-point k-mesh for the density of states): 87 s on 16 vCPUs (Intel Xeon)."]}}